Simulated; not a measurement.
{"formula": "Pr2USe5", "space_group": "Pnma", "property": "altermagnetism and spin splitting", "method": {"name": "r²SCAN+rVV10", "program": "our DFT code", "known_error": "Its classing of a given order agreed with a second analysis for all 137 antiferromagnets in our tests, and r²SCAN overstated the largest splitting by 40% in the one metal that we set against photoemission (Yang et al., arXiv:2405.12575)."}, "notes": ["These values belong to the calculated collinear order, which may well not be the real one, and another order would have others.", "The class leaves out the moments of the 4f electrons that are held in the core, and so holds only while those have no order of their own.", "The remaining notes are on the crystal's structure and ground state.", "Pr is calculated as trivalent, with its 4f electrons held in the core, so their moment and levels are left out. Its PAW file is pslibrary's, regenerated with an added f projector that was set by agreement with VASP.", "A partly filled 5f shell has several states in r²SCAN, and a calculation can end in one that is up to 0.1 eV per atom above the lowest, with another gap and another ranking of the magnetic orders.", "The moments on uranium are the spins alone, without the orbital moment, which opposes the spin and is usually as large or larger. The real moments on uranium, and their order, may be quite different, or they may vanish.", "r²SCAN puts the filled 5f levels of uranium too high and the empty ones too low, so the real gap may be much wider than r²SCAN's.", "r²SCAN+rVV10 can choose the wrong magnetic order, or give one to a crystal that really has none."], "caution": "Some of these results are doubtful; see the notes after them.", "structure": {"cell": {"a": 12.394, "b": 8.493, "c": 7.883}, "sites": [["Pr", "8d", 0.1775, 0.0006, 0.0249], ["U", "4c", 0.4895, 0.25, 0.0752], ["Se", "4c", 0.2147, 0.25, 0.3043], ["Se", "4c", 0.3152, 0.25, 0.8304], ["Se", "4c", 0.4993, 0.25, 0.4575], ["Se", "8d", 0.094, 0.0437, 0.6647]], "relaxed_in": "r²SCAN+rVV10", "starting_structure": "a calculated one from the Materials Project"}, "values": {"is_altermagnet_without_4f_moments": true, "largest_spin_moment_within_a_sphere_without_4f_moments_μB": 1.95, "wave_type": "d", "mean_splitting_in_the_top_1_eV_of_filled_states_eV": 0.009, "mean_splitting_in_the_bottom_1_eV_of_empty_states_eV": 0.006, "largest_splitting_in_those_filled_states_eV": 0.162, "is_clearly_below_other_sorts_of_order": false, "best_other_order_less_best_altermagnet_meV_per_magnetic_atom": 0.3}, "ground_state": {"method": "r²SCAN+rVV10", "program": "our DFT code", "energy_above_hull_meV_per_atom": 0, "magnetic_order_without_4f_moments": "antiferromagnetic", "kind_of_order_is_decided_in_this_method": false}, "notes_on_the_results": {"notes": ["In the calculated order, spins are parallel out to 4.42 Å, and opposed in all of the U–U pairs at 6.78 Å and in none at 7.88 Å. The real crystal's pattern can be another.", "It is an altermagnet, of d-wave type. No translation or inversion takes one spin's atoms to the other's, but a twofold screw rotation does. So the two spins' bands are split, with a sign that changes across two surfaces through Γ. Of the orders that were searched, the best that isn't an altermagnet lies within 1 meV per U of it, which is too close to rank. That compares the best order of each sort on the structure and k-points of the search's rougher runs, and so leaves out what each gains by relaxing. An order that alternates from cell to cell is no altermagnet. For each of the 7 distinct ways to double the cell, the one that is most like this order was also run, with no atom moved from this order's own relaxed structure. The lowest of those, which alternates across the (101) planes, lies within 1 meV per U of it, which is too close to rank. The energy that is given for the best other order counts the lowest of the doubled cells too.", "The splittings leave out spin–orbit coupling, and are between each band and the same band of the other spin at its k-point. A mean splitting is over a mesh of 251 k-points that is skewed to keep off the planes where symmetry allows no splitting. The largest splitting found in the top 1 eV of the filled states is 0.16 eV, between −0.88 and −0.72 eV from the valence top, at a point near k = (0.17, 0.04, 0.11). Bands are paired in order of energy, which understates a splitting where they cross. Here k is in the reciprocal axes of the conventional cell.", "The remaining notes are on the crystal's structure and ground state.", "The magnetic order is undecided, since the lowest states are too close to rank with confidence.", "The gap depends on the order: in r²SCAN+rVV10 and on the same k-points, another state, with a net moment of 2.0 μB per formula unit, has a gap that is 0.09 eV narrower.", "A further run in VASP shows that spin–orbit coupling may open, close or invert a gap in the ground state."]}, "run_times": {"this_property": ["Our DFT code, r²SCAN+rVV10 single point with band energies (32 atoms, 75 k-points, bands at 125 k-points, spin-polarised): 3.0 min on 16 vCPUs (AMD EPYC).", "Our DFT code, r²SCAN+rVV10 single point, 8 runs (spin-polarised): from 69 s (32 atoms, 32 k-points) to 4.0 min (64 atoms, 16 k-points) on 16 vCPUs (AMD EPYC), summing to 22 min.", "Together these used 6.6 vCPU-hours."]}}